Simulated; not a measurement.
{"material": "VIr₃ on 4H-SiC(000-1)", "family": "contacts to silicon carbide", "design": {"semiconductor": "4H-SiC", "face": "(000-1)", "contact": "VIr3"}, "name": "VIr₃ on 4H-SiC(000-1)", "semiconductor": "4H-SiC", "semiconductor_face": "(000-1)", "contact": "VIr3", "contact_structure": "relaxed from COD 1538096", "contact_space_group": "Pm-3m", "spin": "none, so any magnetic order is left out", "terminating_element": null, "segregated_element": null, "method": "Periodic cells of alternating semiconductor and contact, each with two interfaces and its own orientation of the contact, which takes the strain. The learned potential PET-MAD chose each cell's endings and arrangement. Our DFT code then relaxed all but the semiconductor's middle in r²SCAN (PAW, 480 eV). A barrier joins r²SCAN's Fermi level to the bulk's HSE06 band edges through the electrostatic potential in that middle, with spin–orbit coupling in the valence edge. It is the named face's, and the interface energy is the mean of that face's and the opposite one's. The interface energy is against the bulk semiconductor and the strained contact, whose strain energy is the learned potential's, at the chemical potentials given, which are in the middle of any range that is left free, and against the pure element for any added atoms. That with no reservoir has each cell at the potentials that favour it least, of those that the two crystals allow. A relaxation has settled once its forces are under 0.12 eV/Å and the next step promises under 0.03 eV, or once they are under 0.35 eV/Å and two steps have gained under 0.03 eV.", "check_against_measurements": {"summary": "This method failed its comparison with measurements on such contacts. Against 8 published barriers of cleanly laid or reacted contacts on bare 6H-SiC, it was 0.39 eV off (root mean square), and 0.18 eV too high on average. Seven more, on oxygen-covered 3C-SiC, were 0.71 eV too low. Over all 15, the difference between two contacts was 0.51 eV off, which is worse than the 0.41 eV of predicting none, and had the right sign in only 12 of 23 pairs that differ by 0.2 eV or more. Most compounds, and interface energies, are unchecked. The calculated gaps are 0.11 to 0.14 eV under the measured ones in Hara's thesis (Kyoto University). So these values are this method's, and aren't known to be a real contact's.", "properties": {}}, "notes": ["with one cell, the barrier is that of the arrangement found, and another search could give a different one", "on this polar face the barrier is rough, as the potential's slope in the semiconductor's middle is followed in a straight line to the face", "every interface is clean and at 0 K; the search lets the outer 3 to 4 Å of each crystal mix, which for a reactive metal can take up most or all of the contact, as that may be only 11 Å thick", "the search is short and can miss the lowest arrangement, and the barriers have no image lowering or band bending", "the k-mesh is shifted to leave out the zone's centre, so states at a band's very edge aren't sampled; a negative barrier means that the Fermi level lies in the band, and its size is rough", "VASP supplied the band edges' small steps from the k-mesh to the true extrema, and the spin–orbit shift", "the search could add or remove outer atoms, so the element that meets the contact needn't be the one that usually ends this face"], "electron_barrier_eV": 2.52, "hole_barrier_eV": 0.61, "hse06_band_gap_eV": 3.14, "interface_energy_J_per_m2": 1.32, "interface_energy_with_no_reservoir_J_per_m2": 2.01, "values_are": "means over the cells", "cells_without_a_result": 0, "barrier_standard_error_eV": 0.27, "barrier_standard_error_is": "from the 0.27 eV by which such a contact's cells usually scatter", "chemical_potentials_against_the_elements_eV": {"Si": -0.36, "C": -0.36, "V": -1.07, "Ir": -0.36}, "cells": [{"contact_face": "(111)", "contact_strains_percent": [-1.1, -1.1], "area_angstrom2": 24.6, "formula": "C24Ir17Si28V5", "electron_barrier_eV": 2.52, "hole_barrier_eV": 0.61, "interface_energy_J_per_m2": 1.32, "rough_electron_barrier_at_the_opposite_face_eV": 2.02, "k_mesh": [6, 6, 1], "largest_force_eV_per_angstrom": 0.168, "relaxation_settled": true, "thickest_mixed_layer_angstrom": 0.3, "contact_atoms": 22, "contact_atoms_over_3.6_angstrom_from_the_semiconductors": 9, "structure_from_the_learned_potential": {"lattice_angstrom": [[4.614, 2.664, 0.0], [-4.614, 2.664, 0.0], [0.066, 0.864, 35.426]], "species": ["V", "Ir", "Ir", "Ir", "Si", "Ir", "Ir", "Ir", "Si", "Si", "Si", "C", "C", "C", "Si", "Si", "Si", "C", "C", "C", "Si", "Si", "Si", "C", "C", "C", "Si", "Si", "Si", "C", "C", "C", "Si", "Si", "Si", "C", "C", "C", "Si", "Si", "Si", "C", "C", "C", "Si", "Si", "Si", "C", "C", "C", "Si", "Si", "Si", "C", "C", "C", "Si", "Si", "Ir", "Ir", "V", "Si", "Ir", "Ir", "Ir", "V", "V", "Ir", "Ir", "Ir", "V", "Ir", "Ir", "Ir"], "cartesian_positions_angstrom": [[-1.53, 4.434, -14.97], [-3.748, 3.13, -15.077], [-1.555, 1.681, -15.074], [0.709, 3.173, -15.071], [0.006, 1.776, -13.044], [-2.038, 2.962, -12.77], [-0.001, 4.743, -12.768], [2.052, 2.951, -12.765], [-1.552, 2.685, -10.425], [-0.006, 5.308, -10.422], [1.562, 2.672, -10.423], [1.522, 0.896, -9.762], [0.004, 3.536, -9.762], [-1.523, 0.903, -9.762], [-3.081, 3.556, -7.879], [-1.534, 0.894, -7.878], [0.002, 3.551, -7.879], [-1.539, 4.442, -7.256], [1.539, 4.443, -7.253], [-0.001, 1.78, -7.243], [0.001, 1.779, -5.355], [1.538, 4.441, -5.36], [-1.538, 4.442, -5.361], [1.538, 0.888, -4.72], [-1.538, 0.889, -4.721], [-0.001, 3.555, -4.72], [1.538, 0.888, -2.832], [-1.538, 0.888, -2.832], [0.0, 3.552, -2.832], [-1.538, 2.664, -2.209], [0.0, 0.0, -2.209], [1.538, 2.664, -2.209], [-1.538, 2.664, -0.315], [0.0, 0.0, -0.315], [1.538, 2.664, -0.315], [1.538, 0.888, 0.315], [-1.538, 0.888, 0.315], [0.0, 3.552, 0.315], [1.538, 0.888, 2.203], [-1.538, 0.888, 2.203], [0.0, 3.552, 2.203], [0.0, 1.776, 2.826], [1.538, 4.44, 2.826], [-1.538, 4.44, 2.826], [0.0, 1.777, 4.73], [1.538, 4.432, 4.732], [-1.54, 4.443, 4.731], [1.536, 0.879, 5.34], [-1.53, 0.891, 5.357], [-0.009, 3.554, 5.352], [1.537, 0.94, 7.248], [0.045, 3.519, 7.273], [3.032, 3.518, 7.28], [1.539, 2.658, 7.811], [-1.542, 2.665, 7.847], [-4.609, 2.657, 7.85], [-1.738, 2.647, 9.68], [-4.423, 2.635, 9.686], [-0.582, 1.432, 11.362], [-0.936, 4.085, 11.436], [-3.058, 2.53, 11.706], [1.534, 2.605, 11.645], [0.832, 3.974, 13.691], [-1.462, 2.667, 13.716], [0.835, 1.327, 13.752], [3.21, 2.698, 13.808], [0.065, 2.616, 16.03], [-4.551, 2.618, 15.934], [-2.235, 1.313, 15.933], [-2.246, 3.978, 15.948], [-2.994, 2.644, 18.214], [1.607, 2.662, 18.156], [-0.712, 3.961, 18.165], [-0.679, 1.3, 18.156]]}, "structure_relaxed_in_r2scan": {"lattice_angstrom": [[4.614, 2.664, 0.0], [-4.614, 2.664, 0.0], [0.09, 0.88, 35.438]], "species": ["V", "Ir", "Ir", "Ir", "Si", "Ir", "Ir", "Ir", "Si", "Si", "Si", "C", "C", "C", "Si", "Si", "Si", "C", "C", "C", "Si", "Si", "Si", "C", "C", "C", "Si", "Si", "Si", "C", "C", "C", "Si", "Si", "Si", "C", "C", "C", "Si", "Si", "Si", "C", "C", "C", "Si", "Si", "Si", "C", "C", "C", "Si", "Si", "Si", "C", "C", "C", "Si", "Si", "Ir", "Ir", "V", "Si", "Ir", "Ir", "Ir", "V", "V", "Ir", "Ir", "Ir", "V", "Ir", "Ir", "Ir"], "cartesian_positions_angstrom": [[-1.546, 4.471, -14.872], [-3.795, 3.159, -15.099], [-1.56, 1.763, -15.103], [0.721, 3.197, -15.097], [0.001, 1.808, -12.995], [-2.043, 2.981, -12.765], [0.003, 4.782, -12.776], [2.037, 2.985, -12.765], [-1.552, 2.686, -10.411], [-0.007, 5.304, -10.42], [1.564, 2.671, -10.413], [1.516, 0.897, -9.769], [0.006, 3.532, -9.766], [-1.518, 0.905, -9.77], [-3.083, 3.552, -7.873], [-1.537, 0.892, -7.873], [-0.002, 3.543, -7.872], [-1.54, 4.439, -7.256], [1.534, 4.438, -7.252], [-0.002, 1.773, -7.242], [-0.001, 1.77, -5.351], [1.538, 4.437, -5.353], [-1.536, 4.435, -5.355], [1.54, 0.886, -4.723], [-1.54, 0.883, -4.723], [0.002, 3.545, -4.723], [1.538, 0.888, -2.832], [-1.538, 0.888, -2.832], [0.0, 3.552, -2.832], [-1.538, 2.664, -2.209], [0.0, 0.0, -2.209], [1.538, 2.664, -2.209], [-1.538, 2.664, -0.315], [0.0, 0.0, -0.315], [1.538, 2.664, -0.315], [1.538, 0.888, 0.315], [-1.538, 0.888, 0.315], [0.0, 3.552, 0.315], [1.538, 0.888, 2.203], [-1.538, 0.888, 2.203], [0.0, 3.552, 2.203], [0.0, 1.776, 2.826], [1.538, 4.44, 2.826], [-1.538, 4.44, 2.826], [-0.004, 1.773, 4.723], [1.535, 4.439, 4.728], [-1.538, 4.439, 4.724], [1.536, 0.886, 5.344], [-1.536, 0.888, 5.356], [-0.008, 3.55, 5.357], [1.534, 0.934, 7.232], [0.039, 3.534, 7.264], [3.026, 3.534, 7.26], [1.534, 2.655, 7.812], [-1.543, 2.672, 7.855], [-4.619, 2.676, 7.856], [-1.689, 2.688, 9.672], [-4.479, 2.687, 9.677], [-0.852, 1.294, 11.45], [-0.606, 3.928, 11.405], [-3.055, 2.755, 11.694], [1.552, 2.74, 11.675], [0.843, 4.008, 13.741], [-1.459, 2.69, 13.73], [0.835, 1.361, 13.702], [3.22, 2.657, 13.807], [0.069, 2.706, 16.071], [-4.552, 2.693, 15.922], [-2.225, 1.358, 15.946], [-2.239, 4.032, 15.941], [-2.985, 2.696, 18.25], [1.616, 2.7, 18.156], [-0.687, 4.021, 18.146], [-0.675, 1.361, 18.154]]}}], "notes_on_the_results": {"notes": ["the search could add or remove atoms at the chemical potentials given, as if from a reservoir, and the interface energy includes what that gained; had the two crystals been their only source, with pure elements left over, the same cells would give 2.01 J/m², or less if those elements reacted in turn"]}, "run_times": ["structure search with the learned potential PET-MAD, 2 runs (74 to 126 atoms): 497 to 777 s each on 16 vCPUs (AMD EPYC).", "r²SCAN relaxation in our DFT code (74 atoms): 426 s on 16 vCPUs (AMD EPYC).", "r²SCAN single point in our DFT code (74 atoms): 360 s on 16 vCPUs (Intel Xeon)."]}